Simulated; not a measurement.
{"film": "organosilicate glass (SiCOH) with two methyl groups to three Si", "gas": "O₂", "method": "Plane-wave PAW DFT in VASP 6.6.1, at Γ, in fixed periodic cells with one neutral molecule or atom of the gas. The learned potential PET-MAD-S 1.6, with D3, proposed the sites and paths, and chose the optimiser's steps. It knows no spin, so it was shown N₂ in place of O₂. The search can therefore miss places where O₂ takes an electron from the film or reacts with it. Any structure here was then relaxed on r²SCAN+rVV10's own forces, with a cutoff of 400 eV and VASP's standard PAW datasets for most non-metals. Those settings also gave the vibrations, and leave multiple bonds such as N₂'s about 1% too long. Energies are single points at those structures, with more accurate datasets and a cutoff of 600 eV, in r²SCAN+rVV10, rev-vdW-DF2, PBE0-D3(BJ) and r²SCAN. The last lacks long-range dispersion, and any of them may prefer another site or path than the first's. O₂ is held in its triplet. Energies have no zero-point or thermal term, unless they say so.", "cells": "The film is modelled by 5 periodic cells, with no surface, which were chosen from 12 for a low energy and a wide gap. Each was built from chosen groups, with no dangling bond, by Wooten, Winer and Weaire's bond switching on our own rough springs, at a chosen 1.45 g/cm³, so its chemistry is assumed, and a deposited film has more defects. The learned potential PET-MAD-S 1.6 then relaxed each, with or without a brief anneal, and kept whichever of 50 or more local disturbances lowered it, and r²SCAN+rVV10 relaxed it to zero stress. This case tried 5 of them, with their atoms relaxed again in VASP.", "check_against_measurements": "This case has no verdict of its own. r²SCAN+rVV10's medians, with zero-point energy, were compared with measurements by marks that were set beforehand. Plain, melt-quenched amorphous SiO₂ passes, against silica glass. For He, Ne, H₂, O₂, Ar and N₂ the barriers to diffusion are off by 0.11 eV (14%) on average, and the permeabilities, at 200 to 1,000 °C, by a factor of 5. With Kr too, the permeabilities' activation energies are off by 0.16 eV (19%). Ar's barriers are too high, and O₂'s and N₂'s too low. SiO₂ of ordinary density that was built by bond switching is too open: its permeabilities are about 30 times too high, and their activation energies just miss their mark of 25%. A looser set of four barriers to diffusion, whose real films may differ from these cells, is off by 44%, and misses its mark of 35%. He's in amorphous ZrSiO₄ is within 1%, and water's is too low by under 10% in SiO₂ and by about a quarter in porous SiCOH, but H₂'s in hydrogenated carbon is six times too high. Against membranes that probably have pores or defects, with no mark, the activation energies of He and H₂ in SiC:H are six to eight times too high, and in the most methylated SiCOH, He's is about 20% too high and CO₂'s a third of the measured one. So a deposited film may pass a gas far more easily than these cells do.", "known_errors": "These are of the barrier to permeation in r²SCAN+rVV10, with percentages of the values' mean size. A case's cells scatter by 0.42 eV (37%) on average, as a standard deviation, so a median of five is itself rough. In cells of 22 films, nearly all of light elements, eight k-points or single points in a second code (our DFT code) each moved it by under 0.01 eV (under 1%) on average. Relaxing at the final settings moved it by 0.02 eV (1%), mostly through one cell that fell by a fifth. In the learned potential, eight copies of the cell with one molecule lowered it by 0.04 eV (3%) on average, and by up to 0.12 eV, in the 20 that converged. A harder search from another seed gave the same value, to 0.03 eV, in 24 of 28 cells, a lower one in two, a higher one in one, and no path in one. ", "film_alone": {"atoms_in_a_cell": {"Si": 27, "C": 18, "O": 45, "H": 54}, "density_g_per_cm3": 1.61, "median_gap_at_Γ_eV": {"r²SCAN+rVV10": 6.12, "rev-vdW-DF2": 5.34, "PBE0-D3(BJ)": 7.88, "r²SCAN": 6.26}}, "definitions": "A cell's path is the lowest that was found on which the gas can go on without end, in any one direction, through the periodic film. A window is a narrow place between two voids, and a top is a maximum of the energy along a path. The barrier to permeation is the highest top's energy minus the free gas's, and is negative where the whole path lies below that. The barrier to diffusion is that top's energy minus the cell's lowest site's, for a gas that has come to equilibrium among the sites. The gas has to stay whole, with no new covalent bond, though it may bind to a metal's ion, and H₂O, NH₃, HF and H₂ to any cation. Nothing here includes pinholes, cracks, grain boundaries, pores wider than a cell or transport after a reaction, any of which can carry far more in a real film. The potential searched the windows, dropping any hop in which the gas reacts, and it alone shows that a path joins up. DFT converged those of its tops that could be the highest, and their rivals, and then relaxed to both sides of the highest. A ring is a loop of the film's bonds at that top. The gas is followed in straight lines from the top to the minima on both sides, and may cross the smallest ring well before or after the top, which counts only if that ring is still whole. A larger ring is also named if one was found around the gas at the top. A top's lowest vibration is taken for the one along the path, and is left out. The gas's vibrations are harmonic, with the film held. One whose force constant is negative or under 0.05 eV/Å² is listed as soft, and is raised to that wherever it's used. The film's strain energy is that of its atoms as they stand, with the gas taken away, minus the relaxed film's. Two of the film's atoms count as bonded up to 0.33 Å beyond their covalent radii's sum, but not a metal to a metal, Si or Ge, nor two cations that only share an edge. A bond is listed as broken or made only if their distance also changes by more than 0.5 Å.", "cells_with_a_value": 5, "doubts": ["Some of these results are doubtful; see the notes after them."], "median_barrier_to_permeation_eV": {"r²SCAN+rVV10": 0.07, "rev-vdW-DF2": 0.17, "PBE0-D3(BJ)": 0.17, "r²SCAN": 0.26}, "methods_with_dispersion_agree_on_that": {"on_the_sign": true, "spread_eV": 0.1, "as_a_percent_of_r²SCAN+rVV10's": 143}, "median_barrier_to_diffusion_eV": {"r²SCAN+rVV10": 0.35, "rev-vdW-DF2": 0.4, "PBE0-D3(BJ)": 0.34, "r²SCAN": 0.33}, "r²SCAN+rVV10's_medians_with_the_gas's_zero-point_energy_eV": {"permeation": 0.1, "diffusion": 0.35}, "rough_permeability": {"about": "By transition-state theory at each cell's highest top alone: (kT/h) × (q_top/q_gas) × exp(−E/kT) × L²/(3V) ÷ RT. E is the barrier to permeation with no zero-point energy, L the path's repeat and V the cell's volume. q_top is the partition function of the gas's vibrations there, less the lowest, and q_gas the free ideal gas's in a unit volume, both from the bottoms of their wells. Every method takes r²SCAN+rVV10's vibrations. For a dilute gas, the flux through a film is this times the difference in pressure, divided by the thickness. It leaves out other paths and tops, tunnelling, the film's own motion and any change in the film on heating. It's therefore uncertain by a power of ten at best, and by many where the barrier is high, the film is cold or the cells differ.", "median_log10_of_mol_per_m_s_Pa": {"25 °C": {"r²SCAN+rVV10": -16.3, "rev-vdW-DF2": -18.0, "PBE0-D3(BJ)": -17.9, "r²SCAN": -19.5}, "200 °C": {"r²SCAN+rVV10": -15.6, "rev-vdW-DF2": -16.6, "PBE0-D3(BJ)": -16.6, "r²SCAN": -17.5}, "400 °C": {"r²SCAN+rVV10": -15.0, "rev-vdW-DF2": -15.8, "PBE0-D3(BJ)": -15.8, "r²SCAN": -16.5}}, "r²SCAN+rVV10's_in_each_cell": {"25 °C": [-21.2, -13.1, -16.3, -13.3, -16.6], "200 °C": [-18.8, -13.2, -15.6, -13.5, -15.6], "400 °C": [-17.6, -13.1, -15.1, -13.5, -15.0]}}, "by_cell": {"cell 1": {"search": "The potential tried 74 windows and relaxed 32 hops among 50 sites, in 33,827 force calls. The path repeats after 12.1 Å. DFT was run at 1 of its 2 tops, and at 5 of rival paths.", "highest_top": {"energy_above_the_free_gas_eV": {"r²SCAN+rVV10": 0.32, "rev-vdW-DF2": 0.41, "PBE0-D3(BJ)": 0.42, "r²SCAN": 0.51}, "r²SCAN+rVV10": {"it_is": "a converged saddle", "zero-point_energy_above_the_free_gas's_eV": 0.04, "gas's_wavenumbers_per_cm": [120, 120, 180, 210, 1630], "gas's_bonds_Å": [1.224], "nearest_contacts_Å": "O···H 2.23, O···H 2.30, O···H 2.30, O···H 2.37, O···H 2.44, O···H 2.47", "gas's_Bader_charge": -0.03, "gas's_share_of_its_free_spin": 0.99, "from_its_centre_to_the_untouched_film's_nearest_atom_Å": 1.84, "film's_largest_move_Å": "H 0.53", "film's_strain_energy_eV": 0.22, "film's_bonds_changed": "none", "gas's_atoms_from_its_centre_Å": "O 0.04 0.12 0.60; O -0.04 -0.12 -0.60", "film's_atoms_within_4_Å_of_that_centre": "H -2.13 -0.43 0.60; H 2.09 -0.91 -0.25; H -0.73 2.02 -1.11; H 1.33 -1.91 0.99; H -0.86 2.32 0.64; H 2.14 1.66 0.16; H -0.83 -2.43 -0.97; C 2.28 -1.65 0.52; C -0.79 2.79 -0.35; C -3.07 0.10 0.57; H -3.00 0.95 -0.11; H 0.14 3.37 -0.38; H 2.92 -1.18 1.27; H -2.57 -2.14 -1.08; C -1.81 -2.90 -0.88; H 3.39 0.81 -0.76; C 3.15 1.75 -0.25; O -1.99 -2.50 1.93; H -0.69 0.51 -3.67; H -0.25 -0.81 3.75; H -3.82 -0.60 0.20; H 1.49 2.29 2.85"}}, "barrier_to_diffusion_eV": {"r²SCAN+rVV10": 0.54, "rev-vdW-DF2": 0.58, "PBE0-D3(BJ)": 0.56, "r²SCAN": 0.55}, "the_step_across_that_top_in_r²SCAN+rVV10": {"gas's_move_Å": 8.4, "film's_largest_move_Å": 0.4, "smallest_ring_found_that_the_gas_passes_through": "our search found none, but can miss a large one", "top_above_the_minima_on_its_two_sides,_at_the_relaxations'_settings_eV": [0.57, 0.52]}}, "cell 2": {"search": "The potential tried 73 windows and relaxed 42 hops among 41 sites, in 27,685 force calls. The path repeats after 17.4 Å. DFT was run at 9 of its 13 tops, and at 1 of rival paths.", "highest_top": {"energy_above_the_free_gas_eV": {"r²SCAN+rVV10": -0.06, "rev-vdW-DF2": -0.03, "PBE0-D3(BJ)": 0.01, "r²SCAN": 0.11}, "r²SCAN+rVV10": {"it_is": "the highest of a few structures that were relaxed across the path, as no saddle converged near the proposed one", "zero-point_energy_above_the_free_gas's_eV": 0.02, "gas's_wavenumbers_per_cm": [40, 60, 90, 150, 1640], "gas's_bonds_Å": [1.224], "nearest_contacts_Å": "O···H 2.57, O···H 2.57, O···H 2.59, O···H 2.59, O···H 2.68, O···H 3.04", "gas's_Bader_charge": -0.02, "gas's_share_of_its_free_spin": 0.99, "from_its_centre_to_the_untouched_film's_nearest_atom_Å": 1.75, "film's_largest_move_Å": "H 1.12", "film's_strain_energy_eV": 0.09, "film's_bonds_changed": "none", "gas's_atoms_from_its_centre_Å": "O 0.55 0.27 -0.01; O -0.55 -0.27 0.01", "film's_atoms_within_4_Å_of_that_centre": "H 0.77 -2.05 -1.27; H -0.44 2.13 1.48; H 0.85 1.28 2.34; H 2.14 -0.98 -1.59; H -0.47 -0.66 3.03; O -0.54 2.55 -1.78; C 1.64 -1.90 -1.91; C 0.03 1.99 2.46; H -3.04 -1.23 0.23; O -2.78 1.16 -1.75; H -0.71 1.56 3.14; H 2.49 -0.91 2.43; Si -1.78 2.00 -2.67; O -3.34 1.73 0.76"}}, "barrier_to_diffusion_eV": {"r²SCAN+rVV10": 0.23, "rev-vdW-DF2": 0.22, "PBE0-D3(BJ)": 0.23, "r²SCAN": 0.21}}, "cell 3": {"search": "The potential tried 71 windows and relaxed 38 hops among 78 sites, in 30,878 force calls. The path repeats after 12.3 Å. DFT was run at 1 of its 4 tops, and at 3 of rival paths.", "highest_top": {"energy_above_the_free_gas_eV": {"r²SCAN+rVV10": 0.07, "rev-vdW-DF2": 0.17, "PBE0-D3(BJ)": 0.17, "r²SCAN": 0.26}, "r²SCAN+rVV10": {"it_is": "the highest of a few structures that were relaxed across the path, as no saddle converged near the proposed one", "zero-point_energy_above_the_free_gas's_eV": 0.03, "gas's_wavenumbers_per_cm": [80, 100, 110, 130, 1630], "gas's_bonds_Å": [1.225], "nearest_contacts_Å": "O···H 2.31, O···H 2.40, O···H 2.52, O···H 2.65, O···H 2.73, O···H 2.78", "gas's_Bader_charge": -0.02, "gas's_share_of_its_free_spin": 0.99, "from_its_centre_to_the_untouched_film's_nearest_atom_Å": 1.9, "film's_largest_move_Å": "H 1.11", "film's_strain_energy_eV": 0.18, "film's_bonds_changed": "none", "gas's_atoms_from_its_centre_Å": "O 0.13 0.57 -0.17; O -0.13 -0.57 0.17", "film's_atoms_within_4_Å_of_that_centre": "H -2.42 -0.28 0.37; H 1.30 -1.43 -1.55; H 0.40 -0.45 -2.74; H -1.72 2.18 -0.75; H 1.73 -2.27 1.00; O 0.86 -0.24 2.90; C 1.10 -1.29 -2.62; H 2.24 2.12 0.62; H 2.97 0.59 1.14; O -0.09 2.19 2.40; Si 1.26 1.34 2.75; C 2.59 1.56 1.49; C -3.25 -0.53 1.03; H -2.84 -0.76 2.02; C -2.31 2.52 -1.60; H 2.04 -1.04 -3.11; H -1.69 2.44 -2.50; H 3.19 0.72 -2.27; C 2.30 -3.17 0.75"}}, "barrier_to_diffusion_eV": {"r²SCAN+rVV10": 0.35, "rev-vdW-DF2": 0.4, "PBE0-D3(BJ)": 0.34, "r²SCAN": 0.33}, "the_step_across_that_top_in_r²SCAN+rVV10": {"gas's_move_Å": 0.4, "film's_largest_move_Å": 0.5, "top_above_the_minima_on_its_two_sides,_at_the_relaxations'_settings_eV": [0.18, 0.21]}}, "cell 4": {"search": "The potential tried 72 windows and relaxed 32 hops among 64 sites, in 21,874 force calls. The path repeats after 12.3 Å. DFT was run at 3 of its 6 tops, and at 2 of rival paths. It found a dip beside the highest, and so searched on beyond that.", "highest_top": {"energy_above_the_free_gas_eV": {"r²SCAN+rVV10": -0.07, "rev-vdW-DF2": 0.01, "PBE0-D3(BJ)": -0.04, "r²SCAN": 0.08}, "r²SCAN+rVV10": {"it_is": "a converged saddle", "zero-point_energy_above_the_free_gas's_eV": 0.02, "gas's_wavenumbers_per_cm": [60, 70, 80, 110, 1630], "gas's_bonds_Å": [1.225], "nearest_contacts_Å": "O···H 2.54, O···H 2.66, O···H 2.78, O···H 2.86, O···O 3.06, O···O 3.09", "gas's_Bader_charge": -0.02, "gas's_share_of_its_free_spin": 0.99, "from_its_centre_to_the_untouched_film's_nearest_atom_Å": 1.87, "film's_largest_move_Å": "H 1.19", "film's_strain_energy_eV": 0.12, "film's_bonds_changed": "none", "gas's_atoms_from_its_centre_Å": "O -0.39 0.47 0.06; O 0.39 -0.47 -0.06", "film's_atoms_within_4_Å_of_that_centre": "H 0.99 1.16 -1.97; H 1.22 -0.10 2.44; H -0.71 -1.28 2.37; H -0.56 -1.93 -2.32; O -2.70 -1.52 -0.09; H 1.89 1.54 2.36; C 1.43 0.80 3.02; C 1.19 2.11 -2.46; O -1.17 1.92 2.67; O -3.07 0.41 1.66; C -1.62 -1.86 2.51; Si -2.98 -1.20 1.47; H 0.88 2.93 -1.80; H 1.49 3.30 0.76; C -1.30 -2.74 -2.25; H -3.41 1.55 -0.64; H 3.43 1.63 0.38; Si -2.90 -2.12 -1.59; H -1.39 -2.90 2.29; H -0.88 -3.52 -1.61"}}, "barrier_to_diffusion_eV": {"r²SCAN+rVV10": 0.15, "rev-vdW-DF2": 0.15, "PBE0-D3(BJ)": 0.08, "r²SCAN": 0.1}}, "cell 5": {"search": "The potential tried 72 windows and relaxed 46 hops among 88 sites, in 33,324 force calls. The path repeats after 16.9 Å. DFT was run at 4 of its 7 tops, and at 0 of rival paths.", "highest_top": {"energy_above_the_free_gas_eV": {"r²SCAN+rVV10": 0.11, "rev-vdW-DF2": 0.24, "PBE0-D3(BJ)": 0.24, "r²SCAN": 0.32}, "r²SCAN+rVV10": {"it_is": "the highest of a few structures that were relaxed across the path, as no saddle converged near the proposed one", "zero-point_energy_above_the_free_gas's_eV": 0.03, "gas's_wavenumbers_per_cm": [40, 120, 140, 160, 1630], "gas's_bonds_Å": [1.224], "nearest_contacts_Å": "O···H 2.43, O···H 2.45, O···H 2.53, O···H 2.64, O···H 2.66, O···O 2.76", "gas's_Bader_charge": -0.03, "gas's_share_of_its_free_spin": 0.99, "from_its_centre_to_the_untouched_film's_nearest_atom_Å": 1.81, "film's_largest_move_Å": "H 1.10", "film's_strain_energy_eV": 0.16, "film's_bonds_changed": "none", "gas's_atoms_from_its_centre_Å": "O 0.32 -0.33 -0.40; O -0.32 0.33 0.40", "film's_atoms_within_4_Å_of_that_centre": "H -0.58 1.70 -1.60; H -1.74 0.40 -1.90; H 2.76 0.67 -0.17; H 0.23 -2.77 -0.60; H -1.51 -2.52 -0.32; H 2.73 -1.10 -0.27; C -1.47 1.42 -2.16; O 1.66 -0.36 2.57; O -0.49 -1.83 2.55; C -0.64 -3.15 -0.06; C 3.24 -0.25 0.19; O -0.64 0.74 3.11; Si 0.24 -0.59 3.27; H -2.28 2.08 -1.84; Si -0.36 -3.24 1.75; Si 3.18 -0.34 2.02; O -3.07 0.28 2.25; H 2.40 1.34 -2.69; Si -2.11 1.37 2.95; O -2.00 2.70 2.04"}}, "barrier_to_diffusion_eV": {"r²SCAN+rVV10": 0.4, "rev-vdW-DF2": 0.48, "PBE0-D3(BJ)": 0.44, "r²SCAN": 0.41}}}, "notes_on_the_results": {"doubts": ["The relaxations from the two sides of cell 2's highest top ended in about the same place, so DFT hasn't shown what it joins.", "Across cell 3's highest top the gas's centre moves only 0.4 Å, so there it only turns or shifts, and a lower path may avoid that.", "The relaxations from the two sides of cell 4's highest top ended in about the same place, so DFT hasn't shown what it joins.", "The relaxations from the two sides of cell 5's highest top ended in about the same place, so DFT hasn't shown what it joins."]}, "run_times": ["r²SCAN+rVV10 relaxation and vibrations of the free gas, in VASP (2 atoms): 442 s on 16 vCPUs (AMD EPYC).", "single points in r²SCAN+rVV10, then rev-vdW-DF2, then r²SCAN, then PBE0-D3(BJ), in VASP, 16 runs (2 to 146 atoms): 340 to 3,331 s each on 16 vCPUs (AMD EPYC, Intel Xeon).", "r²SCAN+rVV10 relaxation of the film alone, in VASP, 11 runs (144 atoms): 234 to 1,160 s each on 16 vCPUs (AMD EPYC, Intel Xeon).", "the search for sites and paths with the learned potential PET-MAD-S 1.6, 5 runs (146 atoms): 5,269 to 7,400 s each on 16 vCPUs (AMD EPYC).", "r²SCAN+rVV10 relaxation of the gas at a site, in VASP, 20 runs (146 atoms): 342 to 1,387 s each on 16 vCPUs (AMD EPYC, Intel Xeon).", "r²SCAN+rVV10 search for the saddle at a top, in VASP, 31 runs (146 atoms): 736 to 4,523 s each on 16 vCPUs (AMD EPYC, Intel Xeon).", "r²SCAN+rVV10 relaxations from both sides of the highest top, in VASP, 5 runs (146 atoms): 1,435 to 4,221 s each on 16 vCPUs (AMD EPYC, Intel Xeon).", "single points in r²SCAN+rVV10, in VASP, 10 runs (144 atoms): 330 to 476 s each on 16 vCPUs (AMD EPYC, Intel Xeon).", "r²SCAN+rVV10 vibrations of the gas in the held film, in VASP, 10 runs (146 atoms): 926 to 3,493 s each on 16 vCPUs (AMD EPYC, Intel Xeon)."]}